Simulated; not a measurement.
{"formula": "K2TlAs", "space_group": "Pbcm", "property": "relaxed structure and formation energy", "method": {"name": "r²SCAN+rVV10", "program": "dft"}, "notes": ["A learned potential took the relaxation's first steps, and DFT finished it. No distortion of lower symmetry was looked for, except any that an order of spins or orbitals brings, so the crystal may be unstable against one.", "The hull is built from a list of measured and predicted phases of these elements, in the same method. Most of those were relaxed by a learned potential and then loosely by DFT, which in a few left the potential's cell as it was.", "Without spin–orbit coupling, which lowers free atoms of Tl, Pb, Bi and Po, the cohesive energy is too high.", "A label such as K1 counts that element's sites, in the structure's order.", "The formation energy is relative to bcc K, hcp Tl and grey As."], "caution": "Some of these results are doubtful; see the notes after them.", "structure": {"cell": {"a": 6.662, "b": 12.43, "c": 6.215}, "sites": [["K", "4d", 0.0734, 0.1547, 0.25], ["K", "4d", 0.3211, 0.4755, 0.25], ["Tl", "4c", 0.5617, 0.25, 0], ["As", "4d", 0.1791, 0.8859, 0.25]], "relaxed_in": "r²SCAN+rVV10", "before_relaxation": {"source": "a guess, made by putting other elements into another crystal's structure, and relaxing or resizing it with learned potentials", "space_group": "Pbcm", "cell": {"a": 6.619, "b": 12.773, "c": 6.143}, "sites": [["K", "4d", 0.0729, 0.1575, 0.25], ["K", "4d", 0.3244, 0.4758, 0.25], ["Tl", "4c", 0.5692, 0.25, 0], ["As", "4d", 0.1789, 0.8909, 0.25]]}}, "values": {"formation_energy_eV_per_atom": -0.434, "energy_above_hull_meV_per_atom": 0, "cohesive_energy_eV_per_atom": 2.25, "band_gap_eV": 0.0, "states_at_fermi_level_per_eV_per_atom": 0.15, "unenhanced_sommerfeld_coefficient_mJ_per_K2_per_mol_of_atoms": 0.36, "density_g_per_cm3": 4.61, "volume_Å3_per_atom": 32.17, "magnetic_order": "none", "formation_energy_with_spin_orbit_eV_per_atom": -0.444, "band_gap_with_spin_orbit_eV": 0.0, "states_at_fermi_level_with_spin_orbit_per_eV_per_atom": null, "dimensions_of_bonding": 3, "is_polar": false, "nearest_neighbours_Å": {"Tl–As": 2.87, "K–As": 3.33, "K–K": 3.45}, "neighbours": {"K1": "4 As (1 at 3.33, 1 at 3.41 and 2 at 3.57 Å), 5 K (1 at 3.45, 2 at 3.87 and 2 at 3.91 Å) and 2 Tl at 3.79 Å", "K2": "5 K (1 at 3.45, 2 at 3.87 and 2 at 3.96 Å), 4 As (2 at 3.51 and 2 at 3.68 Å) and 4 Tl (2 at 3.58 and 2 at 3.83 Å)", "Tl": "2 As at 2.87 Å, 2 Tl at 3.11 Å and 8 K at 3.58 to 3.93 Å", "As": "2 Tl at 2.87 Å (66° apart) and 8 K at 3.33 to 3.68 Å"}, "lowest_mixture_of_other_formulas": [{"formula": "K6TlAs3", "space_group": "P2_1/m", "share_of_atoms": 0.441, "formation_energy_eV_per_atom": -0.492, "structure_is_by_analogy": true}, {"formula": "K3Tl7", "space_group": "Cmcm", "share_of_atoms": 0.294, "formation_energy_eV_per_atom": -0.156, "structure_is_by_analogy": true}, {"formula": "K5As4", "space_group": "C2/m", "share_of_atoms": 0.265, "formation_energy_eV_per_atom": -0.586, "structure_is_from": "the Materials Project"}], "energy_above_that_mixture_meV_per_atom": -16}, "notes_on_the_results": {"notes": ["The values with spin–orbit coupling rest on a further run, with no atom moved. All the others leave it out. The states vary steeply with energy near the Fermi level, so their average can be far from the density at that level itself.", "The states at the Fermi level are averaged over about 0.1 eV. Its bands overlap so little that this average may be what gives it most of them, so they and the Sommerfeld coefficient are only rough.", "Another structure of this formula, one from Alexandria in space group P2_1/m, is level with the crystal, and its volume is about 8% larger.", "The relaxed crystal is itself among the listed phases, one built by analogy with a form of K₂SnBi.", "No moments survive from a start with parallel spins.", "It has no gap, as the valence and conduction bands overlap, by at least 0.06 eV.", "With spin–orbit coupling it has no gap, as the valence and conduction bands touch. Without it there is none, as they overlap by at least 0.06 eV.", "Its bands, in r²SCAN+rVV10, touch or overlap only slightly, and that functional can close a real gap."], "on_the_method": {"known_error": "On compounds with a large volume per atom in our tests, it missed measured formation enthalpies by 0.06 eV per atom and volumes by 1.7% on average. Its competing phases and elements may have used any of our builds. Put on one zero, their energies agreed within 0.13 meV per atom in nine of ten, but about one magnetic run in fifty ended in another state."}}, "run_times": {"relaxation_and_ground_state": ["The learned potential PET-MAD, first guess at the structure, which DFT may not use (16 atoms): 16 s on 4 vCPUs (AMD EPYC).", "r²SCAN+rVV10 single point, 2 runs (16 atoms): 19 s (64 k-points, light settings) and 26 s (18 k-points, spin-polarised) on 4 vCPUs (Intel Xeon).", "r²SCAN+rVV10 single point, 2 runs (16 atoms): 17 s (64 k-points, spin-polarised, light settings) and 19 s (180 k-points) on 16 vCPUs (Intel Xeon).", "r²SCAN+rVV10 relaxation, 2 runs (16 atoms): 13 s (72 k-points, 2 steps) and 23 s (48 k-points, 7 steps) on 16 vCPUs (Intel Xeon).", "r²SCAN+rVV10 single point with band energies, 3 runs (16 atoms, 100 k-points): from 14 s (bands at 16 k-points) to 33 s (bands at 120 k-points) on 16 vCPUs (Intel Xeon), summing to 63 s.", "r²SCAN+rVV10 single point with density of states (16 atoms, 75 k-points, 600-point k-mesh for the density of states): 20 s on 16 vCPUs (Intel Xeon).", "r²SCAN+rVV10+SOC single point with density of states (16 atoms, 75 k-points, 600-point k-mesh for the density of states): 19 min on 16 vCPUs (Intel Xeon).", "r²SCAN+rVV10+SOC single point with band energies (16 atoms, 75 k-points, bands at 15 k-points): 35 s on 16 vCPUs (Intel Xeon).", "Together these used 5.9 vCPU-hours."]}}